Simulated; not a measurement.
{"fragment": "Ir(CO)", "formula": "IrCO", "face": "IrSi(011)", "about": "Part of a network of reactions for the thermal atomic layer deposition of IrSi on itself. The slab was cut from the crystal at rev-vdW-DF2's lattice (a = 5.556, b = 3.295, c = 6.265 Å), and is 7.4 Å thick, with its lowest 50% of atoms held and Si outermost. In rev-vdW-DF2 it had the lowest surface energy, by only 1 to 3%, of 38 endings of 9 low-index faces that aren't polar, each in its smallest cell, at chemical potentials midway between those of the film's equilibria with its two neighbouring solids. In rev-vdW-DF2's tests of this slab with Cl, CO and an adatom, a finer k-mesh than the energies' moved an energy of adsorption by up to 0.03 eV (1.6%), and more held layers by 0.07 eV (4.1%), where the percentages are of those energies' mean size.", "method": "Plane-wave PAW DFT. rev-vdW-DF2 made the structures and vibrations, from starts that learned potentials proposed, and r²SCAN+rVV10, optB88-vdW and RPBE are single points on those structures. optB88-vdW is close kin to rev-vdW-DF2, so their agreement shows little, and RPBE has no dispersion, so it binds large fragments too weakly. A star marks what is adsorbed. Each fragment is alone in its cell on a clean face, where a film that grows is crowded and rough. Energies are electronic, with no zero-point energy unless they say so. The slab is Ir48Si48, with its lowest 48 atoms held, in a cell of 1.57 nm² by 25 Å, with a dipole correction. Its k-mesh is 2×2 shifted for structures and 2×2 shifted for energies, which are extrapolated from a Gaussian smearing of 0.2 eV. Each energy had a search for lower electronic states. rev-vdW-DF2's also tested for a magnet, and the other methods have spin only where it found one. Free molecules and solids were relaxed in rev-vdW-DF2 too, in cells and meshes of their own, and each method has one cutoff for them and the slab. Atoms count as bonded within 1.22 times the sum of their covalent radii plus 0.1 Å, and hollows of different stacking aren't told apart. Wavenumbers are with the slab held still, so by the reduced mass the stretch of a bond to one of its atoms is too low, by up to about half where that atom is much the lighter.", "search": "The learned potential PET-MAD relaxed 112 starts, which were made by docking it at random sites. It then tried 64 changes to the lowest. Another learned potential relaxed 144 more starts. DFT relaxed 5 of the proposed structures.", "known_errors": ["Against 9 binding energies of H, O and small molecules on Ru, Rh and Ir, derived from measurements, the mean absolute error was 0.33 eV (29% of the mean size) in rev-vdW-DF2, 0.49 (43%) in r²SCAN+rVV10, 0.33 (29%) in optB88-vdW and 0.29 (25%) in RPBE. In rev-vdW-DF2, all of them were too strong. RPBE's error is mostly that of NH₃ and two alkanes, which it binds too weakly or not at all. In rev-vdW-DF2, 7 differences between them of over 0.2 eV (0.61 on average) were 25% off, and 100% had the right sign. So rev-vdW-DF2 missed our pass mark (0.2 eV and 25%, with differences under 50% off and 85% right in sign). Trends between faces are barely tested. No measured case had a halogen, a precursor or a large ligand, or was on Mo or a compound.", "In all 26 whole reactions that were checked against tabulated enthalpies (of metal halides, carbonyls and RuO₄), all four methods put the way from the gaseous precursor to the film too far uphill, by a mean 1.6 to 1.9 eV a molecule (47% to 57% of the mean size). Their spread doesn't show this error, and how it's shared among the steps is unknown.", "A random 75 early fragments were searched again, about three times as hard and from another seed. In rev-vdW-DF2 that found a state over 0.1 eV lower (3% of a mean formation energy) in 6 of them, by at most 0.8 eV. The larger ones among them had had about 50 to 65 starts on PET-MAD, where later ones have 112."], "formation_energy_eV": {"reaction": "Ir(solid) + CH4(g) + H2O(g) → Ir(CO)* + 3 H2(g)", "rev-vdW-DF2": 1.47, "r²SCAN+rVV10": 1.66, "optB88-vdW": 1.35, "RPBE": 1.61, "range": "0.31 eV, 20% of their mean size (0.31 eV without RPBE)", "signs": "agree"}, "in_rev-vdW-DF2": {"bonded": "Ir to 4 Ir and 2 Si", "bonds_to_the_slab_Å": {"Ir1–Si(s)": [2.29, 2.53], "Ir1–Ir(s)": [2.68, 2.75, 2.85, 2.87]}, "own_bonds_Å": {"Ir1–C2": 1.86, "C2–O3": 1.16}, "bader_charge_e": -0.61, "bader_charges_e": {"Ir1": -0.41, "C2": 0.91, "O3": -1.1}, "work_function_eV": {"clean": 4.95, "with_it": 5.15}, "d_band_centre_of_the_bonded_atoms_when_clean_eV": -2.11, "largest_move_of_a_slab_atom_Å": 0.37, "wavenumbers_cm-1": "50 58 110 120 144 436 462 512 1970", "poses_and_their_eV_above_it_on_the_structures_mesh": [["Ir to 4 Ir and 2 Si", 0.0], ["Ir to 4 Ir and 2 Si", 0.18], ["Ir to 1 Ir and 2 Si", 0.45], ["Ir to 2 Ir and 2 Si", 0.58]], "structure_Å": "Ir1 0.00 0.00 0.88; C2 0.39 1.12 2.30; O3 0.70 1.81 3.19; Si(s) -0.09 0.06 -1.65; Ir(s) 1.95 1.19 -0.86; Ir(s) -2.36 -0.25 -0.71; Ir(s) -0.35 -2.19 -0.63; Ir(s) -0.65 2.29 -0.50; Si(s) 1.87 -1.17 0.29"}, "run_times": ["a search for a fragment's poses with the learned potential PET-MAD (99 atoms): 362 s on 16 vCPUs (AMD EPYC).", "relaxations with a learned potential, and not DFT (99 atoms): 18 s on one shared H100.", "rev-vdW-DF2 relaxation of a slab, 6 runs (96 to 99 atoms): 55 to 321 s each on 16 vCPUs (AMD EPYC).", "rev-vdW-DF2 single point on a slab, with a search for lower electronic states, 3 runs (96 to 99 atoms): 29 to 481 s each on 16 vCPUs (AMD EPYC, Intel Xeon).", "r²SCAN+rVV10 single point on a slab, with a search for lower electronic states, 2 runs (96 to 99 atoms): 116 to 140 s each on 16 vCPUs (AMD EPYC).", "optB88-vdW single point on a slab, with a search for lower electronic states, 2 runs (96 to 99 atoms): 31 to 43 s each on 16 vCPUs (AMD EPYC).", "RPBE single point on a slab, with a search for lower electronic states, 2 runs (96 to 99 atoms): 21 to 32 s each on 16 vCPUs (AMD EPYC).", "rev-vdW-DF2 force constants of an adsorbate by finite differences in the DFT code (99 atoms): 349 s on 16 vCPUs (AMD EPYC)."]}